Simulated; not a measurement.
{"subject": "A step of wet etching: the Ge–Si bond of Ge(OH)–Si at a corner of a ten-atom cage cut from silicon and capped with H, as on a (111) face, with Si elsewhere, attacked in water by H₂O₂, as an oxidant, with 3 further water molecules", "context": "The cluster is a free molecule that stands for one site of SiGe, with no lattice to hold it. The etchant is met in peroxide baths. Clusters and etchants are crossed systematically, so this needn't be a workable etch, and one step's rate isn't a film's etch rate.", "cluster_smiles": "[OH][Ge:1]12[SiH2][SiH]3[SiH2][SiH]([SiH2][SiH]([SiH2]3)[SiH2:2]1)[SiH2]2", "etchant_smiles": "[OH:3][OH:4]", "numbered_atoms": "1 is the centre, 2 leaves it, and 3 or an atom like it attacks, and parts from 4. Protons on N, O, S and halogens are free to move, so the names are of the starting forms.", "total_charge": 0, "method": {"search": "A learned potential (OrbMol-v2), with a correction for the solvent that we fitted to DFT, searched at random for the complexes, intermediates and saddles, with protons passing directly or by way of the other molecules. It kept only paths on which the named etchant breaks the named bond, though a water may bind the centre too, and which leave the cluster's other bonds whole. So an attack by another of the molecules, on another bond or on a capping group may be faster. Most of that search ran on a quicker network that we taught to copy the potential, which then refined the lowest. All structures are closed shells, so no path by way of radicals, or of the solid's own electrons and holes, was searched.", "structures_and_vibrations": "B3LYP-D4 in PySCF, in a C-PCM continuum of water with SMD's radii (but at least 2 Å for metals), then converged the lowest candidates, followed each saddle downhill to both its ends by relaxations in short steps, and gave the vibrations, by differences of its forces. Its basis is def2-SVP on H to F, and def2-TZVP on heavier atoms without the main groups' f functions, with diffuse functions on N, chalcogens and halogens. Every structure, vibration and energy here is from DFT or beyond. ", "energies": "Final energies are single points by PySCF, in the def2-TZVPD basis with density fitting, in SMD's continuum of water at 25 °C, with SMD18's radii for Br and I and at least 2 Å for each metal. Elements past Kr have def2's scalar-relativistic core potentials, and there is no other relativity, no spin–orbit coupling and no counterpoise correction. The second continuum is C-PCM, with 1.2 times the van der Waals radii (1.32 Å for H, and at least 2.4 Å for metals) and no surface tensions. The values in a vacuum are on the same structures. There most ions with two or more negative charges don't bind their last electrons, which only the basis holds in.", "charges_and_bond_orders": "Charges, Wiberg's bond orders (both in intrinsic atomic orbitals) and frontier levels are ωB97M-V's in SMD. Atoms are numbered by their lines in that point's own structure, and angles are in degrees.", "free_energies": "A free energy adds to each method's energy the zero-point and thermal terms of a rigid rotor and harmonic oscillator, with Grimme's free-rotor entropy for soft modes, at 1 mol/L. Each state is the lowest arrangement that was found for it, with no symmetry number or entropy of conformers, so values are for one bond. Changes of conformer and of hydrogen bonds, the moves of protons away from an intermediate's centre or within the reactants' and products' complexes, and a metal's uptake of water are all taken to be fast.", "barriers_and_rates": "The barrier is the largest rise in free energy along the path, from the separate reactants, their complex, or any intermediate that is reached before that rise's top. B3LYP-D4, with estimated thermal terms, judges which minima off the path are so reached. But where such a minimum seemed deep enough to raise the barrier, and its way in lay within about 30 kJ/mol of that top, ωB97M-V at 25 °C settles it for all methods. Every method's barrier is along the path that is lowest by ωB97M-V, which needn't be its own lowest. Rates are Eyring's, with no tunnelling or recrossing. The continuum is that of pure water at 25 °C at every temperature, which is a rough stand-in for a hot or concentrated bath, and its own entropy is counted in the energy. Bringing molecules together costs a gas's entropy here, so a barrier from the separate reactants probably grows too fast with temperature, by roughly 15 kJ/mol in 100 K, and these rates give no reliable activation energy."}, "known_errors": "These calculations missed their check against measurements, in every method. On 31 measured rates of molecules in water, ωB97M-V's barriers are 13 kJ/mol (17%) off on average, which is over a hundredfold in rate. It orders 49 of 53 clearly different pairs of molecules' rates rightly, but its differences are about as far off as the measured ones are large. Against 19 etch rates of Si, Ge and their compounds, each taken as one site's barrier, it's 27 kJ/mol (30%) off, and orders only 16 of 21 clear pairs rightly, so it doesn't predict selectivities. Its 22 activation energies are 30 kJ/mol (51%) too low on average. No molecule tested an oxidation, fluoride's attack on Si, or any bond of Si or Ge but Si–O, and nothing tested HfO₂, ZrO₂, a low-k film or any III–V compound but AlN. For bonds of Ge, ωB97M-V rightly makes SiGe slower than Si in TMAH, but with a barrier 40 kJ/mol (46%) too high. That of Ge in H₂O₂ is 57 (83%) too high, which wrongly makes it slower than Si there, though it really etches far faster. In our oxidations by peroxides, ωB97M-V is on average 14 kJ/mol (about 12% of the barrier) above CCSD(T) at 100 highest saddles whose O–O is over 1.7 Å, by up to 49, but on average level with it at 292 shorter ones. So a barrier with a long O–O is probably too high, and its choice between two mechanisms with unlike O–O lengths is unreliable. The products' complex is the lowest oxidised form that was found, which may lie further steps beyond the last saddle. In our own tests, three new searches in place of the one, with an earlier and less thorough way of following them up, moved 102 barriers by 4 kJ/mol (6%) on average, 13 of them by over 10, and by at most 26. Converging and vibrating the structures again in a triple-zeta basis on every atom moved 21 smaller cases' barriers by 1.2 kJ/mol (1.4%) on average, and by at most 4. The forces leave out the grid's response. Adding it, on a finer grid, moved 34 structures' free energies by 0.3 kJ/mol on average (0.4% of a typical barrier), and by at most 3.", "separate_reactants": {"about": "The zero of every level is the cluster alone at 1 mol/L, and the etchant together with its waters at 1 mol/L, each in the continuum.", "cluster": {"centre": "Ge2", "centre's_charge": 0.35, "centre's_neighbours": [{"atoms": "Ge2–Si10", "group": "SiH₂(Si), which leaves", "length_ang": 2.397, "bond_order": 0.97, "charge": 0.27}, {"atoms": "Ge2–O1", "group": "OH", "length_ang": 1.847, "bond_order": 0.74, "charge": -0.88, "hydrogen_bonds_accepted": 0, "angle_from_the_leaving_atom": 105}, {"atoms": "Ge2–Si3", "group": "SiH₂(Si)", "length_ang": 2.404, "bond_order": 0.95, "charge": 0.25, "angle_from_the_leaving_atom": 110}, {"atoms": "Ge2–Si11", "group": "SiH₂(Si)", "length_ang": 2.404, "bond_order": 0.95, "charge": 0.25, "angle_from_the_leaving_atom": 110}], "highest_filled_eV": -9.034, "lowest_empty_eV": 0.162}, "etchant_with_its_waters": {"molecules": "H₂O₂ + 3 H₂O", "highest_filled_eV": -10.452}}, "mechanism": "oxidation in several steps", "lowest_path_found": [{"point": "the reactants' complex", "molecules": "GeSi₉H₁₆O + H₂O₂ + 3 H₂O", "free_energy_at_25_C_kJ_per_mol": {"ωB97M-V": 19.4, "PBE0-D3(BJ)": 16.4, "r²SCAN-D4": 16.9, "LC-ωPBE-D3(BJ)": 18.0, "ωB97M-V in C-PCM": 20.8}, "energy_without_thermal_terms_by_ωB97M-V_kJ_per_mol": -36.8, "centre": "Ge2", "centre's_charge": 0.32, "centre's_neighbours": [{"atoms": "Ge2–Si10", "group": "SiH₂(Si), which leaves", "length_ang": 2.401, "bond_order": 0.96, "charge": 0.26}, {"atoms": "Ge2–O1", "group": "OH", "length_ang": 1.856, "bond_order": 0.71, "charge": -0.79, "hydrogen_bonds_accepted": 2, "angle_from_the_leaving_atom": 109}, {"atoms": "Ge2–Si3", "group": "SiH₂(Si)", "length_ang": 2.398, "bond_order": 0.97, "charge": 0.27, "angle_from_the_leaving_atom": 112}, {"atoms": "Ge2–Si11", "group": "SiH₂(Si)", "length_ang": 2.403, "bond_order": 0.96, "charge": 0.26, "angle_from_the_leaving_atom": 111}]}, {"point": "saddle 1", "what": "Between the two ends of its descents, Si10–O12 forms, H17 moves from O16 to O15, H37 moves from O15 to O1 and H39 moves from O12 to O16.", "unstable_mode_per_cm": "594i", "that_mode_mostly_changes": ["O16–H17", "O15–H17"], "free_energy_at_25_C_kJ_per_mol": {"ωB97M-V": 78.3, "PBE0-D3(BJ)": 68.1, "r²SCAN-D4": 57.6, "LC-ωPBE-D3(BJ)": 83.5, "ωB97M-V in C-PCM": 81.8}, "energy_without_thermal_terms_by_ωB97M-V_kJ_per_mol": 24.9, "centre": "Ge2", "centre's_charge": 0.25, "centre's_neighbours": [{"atoms": "Ge2–Si10", "group": "SiH₂(O)(Si), which leaves", "length_ang": 2.406, "bond_order": 0.9, "charge": 0.57}, {"atoms": "Ge2–O1", "group": "OH", "length_ang": 1.895, "bond_order": 0.65, "charge": -0.79, "hydrogen_bonds_accepted": 2, "angle_from_the_leaving_atom": 107}, {"atoms": "Ge2–Si3", "group": "SiH₂(Si)", "length_ang": 2.407, "bond_order": 0.97, "charge": 0.25, "angle_from_the_leaving_atom": 115}, {"atoms": "Ge2–Si11", "group": "SiH₂(Si)", "length_ang": 2.406, "bond_order": 0.96, "charge": 0.24, "angle_from_the_leaving_atom": 114}], "other_changing_bonds": [{"atoms": "O1–H37", "length_ang": 1.512, "bond_order": 0.2}, {"atoms": "Si10–O12", "length_ang": 1.889, "bond_order": 0.38}, {"atoms": "O12–H39", "length_ang": 1.521, "bond_order": 0.19}, {"atoms": "O15–H17", "length_ang": 1.189, "bond_order": 0.44}, {"atoms": "O15–H37", "length_ang": 1.033, "bond_order": 0.64}, {"atoms": "O16–H17", "length_ang": 1.228, "bond_order": 0.4}, {"atoms": "O16–H39", "length_ang": 1.033, "bond_order": 0.65}]}, {"point": "intermediate 1", "what": "an intermediate with the bond whole", "molecules": "GeSi₉H₁₈O₃ + 3 H₂O", "free_energy_at_25_C_kJ_per_mol": {"ωB97M-V": 68.6, "PBE0-D3(BJ)": 65.6, "r²SCAN-D4": 56.4, "LC-ωPBE-D3(BJ)": 82.4, "ωB97M-V in C-PCM": 69.0}, "energy_without_thermal_terms_by_ωB97M-V_kJ_per_mol": 5.1, "centre": "Ge2", "centre's_charge": 0.2, "centre's_neighbours": [{"atoms": "Ge2–Si10", "group": "SiH₂(O)(Si), which leaves", "length_ang": 2.404, "bond_order": 0.88, "charge": 0.61}, {"atoms": "Ge2–O1", "group": "OH₂", "length_ang": 1.996, "bond_order": 0.52, "charge": -0.68, "hydrogen_bonds_accepted": 0, "angle_from_the_leaving_atom": 116}, {"atoms": "Ge2–Si3", "group": "SiH₂(Si)", "length_ang": 2.406, "bond_order": 0.97, "charge": 0.27, "angle_from_the_leaving_atom": 115}, {"atoms": "Ge2–Si11", "group": "SiH₂(Si)", "length_ang": 2.407, "bond_order": 0.97, "charge": 0.27, "angle_from_the_leaving_atom": 115}]}, {"point": "saddle 2", "what": "Between the two ends of its descents, Ge2–Si10 breaks.", "unstable_mode_per_cm": "58i", "that_mode_mostly_changes": ["Ge2–Si10"], "free_energy_at_25_C_kJ_per_mol": {"ωB97M-V": 81.8, "PBE0-D3(BJ)": 85.7, "r²SCAN-D4": 74.1, "LC-ωPBE-D3(BJ)": 108.3, "ωB97M-V in C-PCM": 79.4}, "energy_without_thermal_terms_by_ωB97M-V_kJ_per_mol": 19.4, "centre": "Ge2", "centre's_charge": 0.03, "centre's_neighbours": [{"atoms": "Ge2–Si10", "group": "SiH₂(O)(Si), which leaves", "length_ang": 2.9, "bond_order": 0.29, "charge": 0.72}, {"atoms": "Ge2–O1", "group": "OH₂", "length_ang": 2.035, "bond_order": 0.52, "charge": -0.68, "hydrogen_bonds_accepted": 0, "angle_from_the_leaving_atom": 105}, {"atoms": "Ge2–Si3", "group": "SiH₂(Si)", "length_ang": 2.424, "bond_order": 0.98, "charge": 0.23, "angle_from_the_leaving_atom": 112}, {"atoms": "Ge2–Si11", "group": "SiH₂(Si)", "length_ang": 2.42, "bond_order": 0.99, "charge": 0.24, "angle_from_the_leaving_atom": 135}]}, {"point": "intermediate 2", "what": "an intermediate with the bond broken and nothing in its place", "molecules": "GeSi₉H₁₈O₃ + 3 H₂O", "free_energy_at_25_C_kJ_per_mol": {"ωB97M-V": 54.6, "PBE0-D3(BJ)": 66.0, "r²SCAN-D4": 58.5, "LC-ωPBE-D3(BJ)": 83.1, "ωB97M-V in C-PCM": 55.2}, "energy_without_thermal_terms_by_ωB97M-V_kJ_per_mol": -0.2, "centre": "Ge2", "centre's_charge": -0.06, "centre's_neighbours": [{"atoms": "Ge2–Si10", "group": "SiH₂(O)(Si), which leaves", "length_ang": 4.742, "bond_order": 0, "charge": 0.86}, {"atoms": "Ge2–O1", "group": "OH₂", "length_ang": 2.075, "bond_order": 0.5, "charge": -0.68, "hydrogen_bonds_accepted": 0, "angle_from_the_leaving_atom": 132}, {"atoms": "Ge2–Si3", "group": "SiH₂(Si)", "length_ang": 2.434, "bond_order": 1.0, "charge": 0.22, "angle_from_the_leaving_atom": 120}, {"atoms": "Ge2–Si11", "group": "SiH₂(Si)", "length_ang": 2.436, "bond_order": 1.0, "charge": 0.23, "angle_from_the_leaving_atom": 110}], "imaginary_modes_counted_as_real_per_cm": ["36i"]}, {"point": "saddle 3", "what": "Between the two ends of its descents, Ge2–O12 forms, O12–O13 breaks, H17 moves from O1 to O15 and H38 moves from O15 to O13.", "unstable_mode_per_cm": "281i", "that_mode_mostly_changes": ["O12–O13", "Ge2–O12"], "free_energy_at_25_C_kJ_per_mol": {"ωB97M-V": 86.5, "PBE0-D3(BJ)": 84.0, "r²SCAN-D4": 58.4, "LC-ωPBE-D3(BJ)": 121.3, "ωB97M-V in C-PCM": 85.4}, "energy_without_thermal_terms_by_ωB97M-V_kJ_per_mol": 31.7, "centre": "Ge2", "centre's_charge": 0.1, "centre's_neighbours": [{"atoms": "Ge2–Si10", "group": "SiH₂(O)(Si), which leaves", "length_ang": 2.934, "bond_order": 0.25, "charge": 0.76}, {"atoms": "Ge2–O1", "group": "OH₂", "length_ang": 2.015, "bond_order": 0.53, "charge": -0.67, "hydrogen_bonds_accepted": 0, "angle_from_the_leaving_atom": 108}, {"atoms": "Ge2–Si3", "group": "SiH₂(Si)", "length_ang": 2.427, "bond_order": 0.96, "charge": 0.22, "angle_from_the_leaving_atom": 127}, {"atoms": "Ge2–Si11", "group": "SiH₂(Si)", "length_ang": 2.423, "bond_order": 0.99, "charge": 0.22, "angle_from_the_leaving_atom": 117}, {"atoms": "Ge2–O12", "group": "O(O)(Si)", "length_ang": 2.493, "bond_order": 0.17, "charge": -0.56, "hydrogen_bonds_accepted": 0, "angle_from_the_leaving_atom": 36}], "other_changing_bonds": [{"atoms": "O12–O13", "length_ang": 1.582, "bond_order": 0.86}]}, {"point": "the products' complex", "molecules": "GeSi₉H₁₆O₂ + 4 H₂O", "free_energy_at_25_C_kJ_per_mol": {"ωB97M-V": -407.1, "PBE0-D3(BJ)": -389.8, "r²SCAN-D4": -403.0, "LC-ωPBE-D3(BJ)": -400.2, "ωB97M-V in C-PCM": -408.4}, "energy_without_thermal_terms_by_ωB97M-V_kJ_per_mol": -470.3, "centre": "Ge2", "centre's_charge": 0.84, "centre's_neighbours": [{"atoms": "Ge2–Si10", "group": "SiH₂(O)(Si), which leaves", "length_ang": 3.252, "bond_order": 0, "charge": 0.86}, {"atoms": "Ge2–O1", "group": "OH", "length_ang": 1.814, "bond_order": 0.79, "charge": -0.84, "hydrogen_bonds_accepted": 1}, {"atoms": "Ge2–Si3", "group": "SiH₂(Si)", "length_ang": 2.407, "bond_order": 0.94, "charge": 0.24}, {"atoms": "Ge2–Si11", "group": "SiH₂(Si)", "length_ang": 2.399, "bond_order": 0.94, "charge": 0.26}, {"atoms": "Ge2–O12", "group": "O(Si)", "length_ang": 1.841, "bond_order": 0.66, "charge": -0.96, "hydrogen_bonds_accepted": 1}]}], "barrier": {"at_25_C_kJ_per_mol": {"ωB97M-V": 86.5, "PBE0-D3(BJ)": 85.7, "r²SCAN-D4": 74.1, "LC-ωPBE-D3(BJ)": 121.3, "ωB97M-V in C-PCM": 85.4}, "range_over_the_methods_kJ_per_mol": 47.2, "that_range_as_percent_of_ωB97M-V's_barrier": 55, "by_ωB97M-V_it_runs": "from the separate reactants to saddle 3", "its_parts_by_ωB97M-V_kJ_per_mol": {"energy_in_a_vacuum": -18.0, "the_continuum": 49.7, "zero_point_energy": 0.7, "thermal_enthalpy": 1.6, "minus_T_times_entropy": 52.5}, "the_same_rise_by_the_structures'_B3LYP-D4_kJ_per_mol": 79.4}, "rates": [{"celsius": 25, "barrier_by_ωB97M-V_kJ_per_mol": 86.5, "log10_of_the_rate_per_second_with_1_mol_per_L_of_etchant": {"ωB97M-V": -2.4, "PBE0-D3(BJ)": -2.2, "r²SCAN-D4": -0.2, "LC-ωPBE-D3(BJ)": -8.5, "ωB97M-V in C-PCM": -2.2}, "log10_of_the_dilute_rate_constant_from_the_separate_reactants_by_ωB97M-V_L_per_mol_s": -2.4}, {"celsius": 80, "barrier_by_ωB97M-V_kJ_per_mol": 97.0, "log10_of_the_rate_per_second_with_1_mol_per_L_of_etchant": {"ωB97M-V": -1.5, "PBE0-D3(BJ)": -1.5, "r²SCAN-D4": 0.2, "LC-ωPBE-D3(BJ)": -6.6, "ωB97M-V in C-PCM": -1.3}}], "another_path": {"mechanism": "oxidation in several steps", "points": ["the reactants' complex", "saddle 1", "intermediate 1", {"point": "saddle 4", "what": "Between the two ends of its descents, Ge2–O12 forms, Ge2–Si10 breaks, O12–O13 breaks, H17 moves from O1 to O16 and H40 moves from O16 to O13.", "unstable_mode_per_cm": "336i", "that_mode_mostly_changes": ["O12–O13", "Ge2–O12"], "free_energy_at_25_C_kJ_per_mol": {"ωB97M-V": 92.1, "PBE0-D3(BJ)": 84.9, "r²SCAN-D4": 55.5, "LC-ωPBE-D3(BJ)": 122.9, "ωB97M-V in C-PCM": 91.2}, "energy_without_thermal_terms_by_ωB97M-V_kJ_per_mol": 34.0, "centre": "Ge2", "centre's_charge": 0.12, "centre's_neighbours": [{"atoms": "Ge2–Si10", "group": "SiH₂(O)(Si), which leaves", "length_ang": 2.777, "bond_order": 0.39, "charge": 0.71}, {"atoms": "Ge2–O1", "group": "OH₂", "length_ang": 2.014, "bond_order": 0.53, "charge": -0.67, "hydrogen_bonds_accepted": 0, "angle_from_the_leaving_atom": 111}, {"atoms": "Ge2–Si3", "group": "SiH₂(Si)", "length_ang": 2.412, "bond_order": 0.99, "charge": 0.25, "angle_from_the_leaving_atom": 124}, {"atoms": "Ge2–Si11", "group": "SiH₂(Si)", "length_ang": 2.423, "bond_order": 0.96, "charge": 0.24, "angle_from_the_leaving_atom": 115}, {"atoms": "Ge2–O12", "group": "O(O)(Si)", "length_ang": 2.638, "bond_order": 0.14, "charge": -0.55, "hydrogen_bonds_accepted": 1, "angle_from_the_leaving_atom": 37}], "other_changing_bonds": [{"atoms": "O12–O13", "length_ang": 1.594, "bond_order": 0.86}]}, "the products' complex"], "barrier_at_25_C_kJ_per_mol": {"ωB97M-V": 92.1, "PBE0-D3(BJ)": 84.9, "r²SCAN-D4": 57.6, "LC-ωPBE-D3(BJ)": 122.9, "ωB97M-V in C-PCM": 91.2}}, "net_reaction": {"about": "That bond's reaction with the neutral reagent, between separate molecules in the continuum with no explicit water, each at 1 mol/L but for water, which is pure. The path's own products may differ from these, as by taking up water. Against eight measured equilibria, ωB97M-V's net reactions are 28 kJ/mol (109%) too favourable for the four in which HF replaces a borate's OH, and 6 (47%) off on average for the rest.", "smiles": "OO + [OH][Ge]12[SiH2][SiH]3[SiH2][SiH]([SiH2][SiH]([SiH2]3)[SiH2]1)[SiH2]2 >> O + [OH][Ge]12[O][SiH2][SiH]3[SiH2][SiH]([SiH2][SiH]([SiH2]3)[SiH2]1)[SiH2]2", "free_energy_at_25_C_kJ_per_mol": {"ωB97M-V": -422.3, "PBE0-D3(BJ)": -400.2, "r²SCAN-D4": -414.0, "LC-ωPBE-D3(BJ)": -414.2, "ωB97M-V in C-PCM": -421.9}, "energy_without_thermal_terms_by_ωB97M-V_kJ_per_mol": -437.0}, "other_saddles_or_held_points": {"about": "These are the structures' own B3LYP-D4 energies, with no thermal terms, above the reactants' complex. None is on the paths above.", "list": [{"between": ["the reactants' complex", "an intermediate with the bond whole"], "is_a_saddle": true, "energy_kJ_per_mol": 65.3, "changing_bonds_ang": ["Si–O 1.91", "O–H 1.46", "O–H 1.28", "O–H 1.15", "O–H 1.05"]}, {"between": ["the products' complex", "an intermediate with the bond whole"], "is_a_saddle": true, "energy_kJ_per_mol": 89.4, "changing_bonds_ang": ["Ge–Si 2.52", "Ge–O 2.54", "O–O 1.60", "O–H 1.54", "O–H 1.03"]}]}, "starts_in_the_search": 9010, "series": ["M(OH)–M′ in a ten-atom cage, as on a (111) face, in which what changes is the elements", "Ge(OH)–Si at a corner of a ten-atom cage cut from silicon and capped with H, as on a (111) face, with Si elsewhere with each etchant"], "structures_ang": {"the separate cluster": ["O -2.942 -2.052 1.758", "Ge -1.588 -1.069 0.973", "Si 0.101 -0.525 2.595", "Si 1.820 0.616 1.474", "Si 0.957 2.573 0.504", "Si -0.705 2.055 -1.072", "Si 0.202 0.664 -2.733", "Si 1.054 -1.309 -1.785", "Si 2.706 -0.764 -0.207", "Si -0.681 -2.491 -0.731", "Si -2.475 0.941 -0.003", "H -3.374 -1.546 2.464", "H -0.486 0.329 3.663", "H 0.617 -1.773 3.220", "H 2.897 0.975 2.442", "H 2.058 3.319 -0.167", "H 0.388 3.451 1.565", "H -1.208 3.313 -1.697", "H -0.845 0.329 -3.738", "H 1.299 1.386 -3.435", "H 1.649 -2.160 -2.857", "H 3.824 -0.055 -0.890", "H 3.255 -2.009 0.400", "H -1.745 -2.845 -1.709", "H -0.166 -3.744 -0.117", "H -3.544 0.594 -0.979", "H -3.068 1.797 1.060"], "the reactants' complex": ["O -0.046 -0.614 2.346", "Ge -0.264 -0.052 0.591", "Si 1.922 0.198 -0.363", "Si 1.612 0.902 -2.582", "Si 0.480 2.959 -2.620", "Si -1.645 2.743 -1.644", "Si -2.888 1.129 -2.814", "Si -1.782 -0.943 -2.802", "Si 0.351 -0.697 -3.755", "Si -1.558 -1.695 -0.588", "Si -1.395 2.069 0.591", "O 1.633 -3.286 1.549", "O 0.679 -3.180 2.628", "O -2.332 -0.207 3.774", "O 2.260 0.175 3.535", "O 3.708 -1.942 2.612", "H 3.245 -1.143 2.979", "H 2.686 1.216 0.409", "H 2.663 -1.088 -0.325", "H 2.944 1.056 -3.236", "H 1.270 3.985 -1.884", "H 0.333 3.415 -4.030", "H -2.356 4.053 -1.693", "H -4.235 0.986 -2.195", "H -3.075 1.580 -4.222", "H -2.570 -1.932 -3.593", "H 1.061 -2.006 -3.744", "H 0.209 -0.263 -5.173", "H -0.870 -3.012 -0.542", "H -2.889 -1.831 0.063", "H -2.719 1.925 1.256", "H -0.590 3.059 1.356", "H 4.101 -2.382 3.381", "H 0.352 -2.241 2.532", "H -2.906 0.425 3.312", "H -2.859 -1.021 3.825", "H 1.381 -0.045 3.133", "H 2.519 1.016 3.128", "H 2.442 -2.843 1.932", "H -0.874 -0.470 2.871"], "saddle 1": ["O 0.027 1.116 -2.299", "Ge -0.147 0.221 -0.638", "Si -1.619 -1.640 -1.044", "Si -1.695 -3.000 0.864", "Si 0.473 -3.791 1.297", "Si 1.926 -2.004 1.753", "Si 1.048 -0.704 3.498", "Si -1.015 0.200 2.826", "Si -2.430 -1.667 2.647", "Si -0.955 1.847 0.939", "Si 2.048 -0.634 -0.146", "O -0.801 3.279 -0.284", "O -1.594 3.142 -1.495", "O -0.502 -0.421 -4.493", "O 2.084 2.568 -2.623", "O 1.441 4.251 -1.017", "H 1.838 3.410 -1.819", "H -1.102 -2.404 -2.215", "H -2.975 -1.137 -1.397", "H -2.603 -4.158 0.608", "H 0.437 -4.709 2.471", "H 0.973 -4.578 0.134", "H 3.282 -2.539 2.077", "H 2.032 0.378 3.798", "H 0.965 -1.551 4.725", "H -1.509 0.927 4.049", "H -2.482 -2.505 3.882", "H -3.835 -1.253 2.358", "H -0.012 2.695 1.737", "H -2.433 2.028 1.017", "H 2.538 -1.391 -1.332", "H 2.984 0.503 0.081", "H 2.040 4.276 -0.252", "H -1.080 2.458 -1.998", "H -0.472 -1.364 -4.264", "H -1.410 -0.279 -4.806", "H 1.290 1.913 -2.536", "H 2.883 2.089 -2.348", "H 0.540 3.881 -0.674", "H -0.177 0.545 -3.082"], "intermediate 1": ["O 1.578 2.217 -0.405", "Ge 0.581 0.546 0.040", "Si 2.068 -0.232 1.764", "Si 1.758 -2.525 2.122", "Si 2.120 -3.658 0.097", "Si 0.567 -2.983 -1.532", "Si -1.617 -3.154 -0.699", "Si -1.791 -1.704 1.141", "Si -0.477 -2.742 2.788", "Si -1.705 0.816 0.736", "Si 0.890 -0.708 -1.991", "O -1.616 2.625 0.354", "O -2.853 3.290 0.747", "O 0.535 4.075 1.079", "O 1.155 3.057 -2.806", "O -1.498 3.081 -2.375", "H 1.286 2.979 0.198", "H 1.814 0.546 3.007", "H 3.447 0.080 1.297", "H 2.728 -3.009 3.148", "H 1.978 -5.124 0.323", "H 3.508 -3.412 -0.387", "H 0.778 -3.771 -2.781", "H -2.552 -2.759 -1.793", "H -1.910 -4.582 -0.376", "H -3.208 -1.867 1.619", "H -0.800 -4.184 2.999", "H -0.628 -2.068 4.112", "H -2.020 1.026 2.175", "H -2.861 0.618 -0.184", "H -0.077 -0.222 -3.012", "H 2.266 -0.418 -2.478", "H -1.982 2.340 -2.771", "H -3.369 3.291 -0.080", "H 0.733 3.990 2.025", "H -0.342 3.630 0.949", "H 1.454 2.539 -1.366", "H 1.410 2.427 -3.498", "H 0.160 3.047 -2.781", "H -1.507 2.901 -1.404"], "saddle 2": ["O 1.439 2.403 -0.249", "Ge 0.789 0.497 0.043", "Si 2.480 -0.310 1.581", "Si 1.771 -2.509 2.018", "Si 1.823 -3.816 0.069", "Si 0.649 -2.718 -1.640", "Si -1.598 -2.363 -1.034", "Si -1.950 -1.540 1.143", "Si -0.471 -2.489 2.714", "Si -1.794 0.792 1.328", "Si 1.589 -0.592 -1.965", "O -1.744 1.838 -0.062", "O -2.510 3.086 0.111", "O -0.032 4.137 1.129", "O 0.881 3.044 -2.716", "O -1.504 1.721 -2.803", "H 0.908 3.038 0.323", "H 2.450 0.442 2.870", "H 3.899 -0.316 1.115", "H 2.594 -3.161 3.079", "H 1.217 -5.149 0.349", "H 3.227 -4.047 -0.374", "H 0.676 -3.543 -2.884", "H -2.209 -1.416 -2.011", "H -2.345 -3.650 -1.143", "H -3.324 -1.982 1.546", "H -0.901 -3.896 2.960", "H -0.614 -1.754 4.003", "H -0.924 1.236 2.446", "H -3.177 1.213 1.765", "H 1.004 -0.012 -3.206", "H 3.064 -0.680 -2.170", "H -1.399 0.811 -3.119", "H -3.369 2.789 0.474", "H 0.031 4.038 2.092", "H -0.967 3.945 0.914", "H 1.258 2.696 -1.203", "H 0.694 3.990 -2.823", "H 0.007 2.587 -2.837", "H -1.621 1.640 -1.830"], "intermediate 2": ["O -0.882 -3.016 -0.693", "Ge -0.118 -1.183 -0.091", "Si 1.668 -2.004 1.345", "Si 2.696 0.005 2.009", "Si 3.914 0.909 0.220", "Si 2.523 1.063 -1.661", "Si 0.878 2.694 -1.272", "Si 0.133 2.907 0.959", "Si 0.973 1.482 2.646", "Si -2.211 2.963 0.873", "Si 1.336 -0.929 -2.028", "O -2.878 1.525 0.238", "O -2.669 0.462 1.206", "O -2.897 -2.294 -2.209", "O -2.682 0.430 -2.350", "O -1.686 -4.311 1.490", "H -1.671 -2.816 -1.289", "H 2.688 -2.932 0.771", "H 1.144 -2.663 2.581", "H 3.595 -0.176 3.188", "H 4.443 2.257 0.576", "H 5.083 0.034 -0.079", "H 3.320 1.477 -2.853", "H -0.308 2.393 -2.125", "H 1.372 4.041 -1.680", "H 0.509 4.290 1.381", "H 1.479 2.390 3.716", "H -0.151 0.706 3.237", "H -2.686 3.951 -0.127", "H -2.850 3.215 2.189", "H 2.281 -2.055 -2.297", "H 0.554 -0.728 -3.286", "H -1.049 -4.110 2.195", "H -1.895 -0.039 0.804", "H -2.843 -2.623 -3.119", "H -2.819 -1.307 -2.281", "H -1.230 -3.515 0.102", "H -1.795 0.665 -2.663", "H -2.734 0.821 -1.451", "H -2.535 -3.982 1.828"], "saddle 3": ["O 1.393 2.571 0.293", "Ge 0.727 0.679 0.477", "Si 2.757 -0.431 1.210", "Si 1.976 -2.636 1.433", "Si 1.486 -3.543 -0.676", "Si -0.114 -2.217 -1.770", "Si -2.104 -2.289 -0.524", "Si -1.860 -1.565 1.702", "Si 0.005 -2.591 2.715", "Si -1.833 0.775 1.906", "Si 0.651 -0.002 -1.847", "O -1.517 1.764 0.534", "O -2.673 2.796 0.219", "O 3.506 2.743 -1.273", "O -0.450 4.308 -0.426", "O -3.409 1.503 -2.080", "H 0.686 3.226 -0.018", "H 3.206 0.053 2.547", "H 3.940 -0.378 0.301", "H 2.969 -3.507 2.130", "H 0.971 -4.933 -0.517", "H 2.728 -3.618 -1.496", "H -0.374 -2.773 -3.131", "H -3.152 -1.469 -1.199", "H -2.603 -3.694 -0.501", "H -3.058 -2.104 2.425", "H -0.380 -3.996 3.035", "H 0.281 -1.911 4.013", "H -1.079 1.181 3.122", "H -3.256 1.146 2.184", "H -0.341 0.823 -2.599", "H 1.936 0.074 -2.605", "H -2.575 1.347 -2.554", "H -3.005 2.369 -0.614", "H 4.327 2.671 -0.760", "H 3.516 1.970 -1.861", "H 2.197 2.671 -0.303", "H -1.318 3.861 -0.268", "H -0.437 4.516 -1.373", "H -3.719 0.613 -1.849"], "the products' complex": ["O -2.620 -1.195 0.382", "Ge -0.832 -1.030 0.129", "Si 0.225 -1.757 2.166", "Si 2.562 -1.754 1.913", "Si 3.173 -2.701 -0.151", "Si 2.300 -1.466 -1.952", "Si 2.857 0.817 -1.787", "Si 2.501 1.770 0.335", "Si 3.437 0.421 2.010", "Si 0.189 2.004 0.702", "Si -0.023 -1.808 -1.991", "O -0.611 0.786 -0.075", "O -2.525 1.709 -1.912", "O -3.868 -0.657 -1.973", "O -3.534 0.865 1.960", "O -3.982 2.863 0.130", "H -3.114 -1.076 -0.473", "H -0.265 -3.140 2.404", "H -0.225 -0.879 3.278", "H 3.138 -2.571 3.020", "H 4.660 -2.717 -0.234", "H 2.690 -4.107 -0.238", "H 2.874 -1.991 -3.225", "H 4.302 0.942 -2.129", "H 2.087 1.577 -2.811", "H 3.156 3.111 0.371", "H 3.157 1.019 3.345", "H 4.915 0.335 1.845", "H -0.308 3.287 0.142", "H -0.118 1.975 2.159", "H -0.697 -1.027 -3.060", "H -0.341 -3.251 -2.150", "H -3.205 0.104 1.420", "H -3.072 2.195 -1.247", "H -3.538 -1.201 -2.704", "H -3.401 0.216 -2.065", "H -2.796 1.085 2.549", "H -3.809 2.185 0.831", "H -1.769 1.387 -1.376", "H -3.571 3.677 0.460"], "saddle 4": ["O 2.454 -0.789 1.111", "Ge 0.629 -0.673 0.270", "Si -0.716 -1.852 1.889", "Si -2.840 -1.864 0.892", "Si -2.771 -3.229 -1.018", "Si -1.184 -2.415 -2.546", "Si -1.838 -0.257 -3.195", "Si -1.999 1.242 -1.389", "Si -3.395 0.334 0.273", "Si 0.109 1.923 -0.571", "Si 0.923 -2.274 -1.525", "O 0.596 1.834 1.090", "O 0.860 3.252 1.768", "O 3.566 3.092 1.228", "O 3.955 0.841 -0.224", "O 2.071 0.601 3.311", "H 2.397 -0.355 2.018", "H -0.765 -1.101 3.174", "H -0.260 -3.239 2.187", "H -3.875 -2.381 1.835", "H -4.111 -3.256 -1.669", "H -2.433 -4.626 -0.623", "H -1.139 -3.303 -3.745", "H -0.876 0.280 -4.200", "H -3.170 -0.342 -3.859", "H -2.719 2.447 -1.912", "H -4.795 0.342 -0.241", "H -3.364 1.206 1.482", "H 1.168 1.734 -1.602", "H -0.081 3.427 -0.570", "H 1.382 -3.611 -1.053", "H 1.921 -1.774 -2.512", "H 1.538 0.143 3.980", "H 0.408 3.854 1.142", "H 3.862 3.914 0.809", "H 2.608 3.231 1.424", "H 3.085 -0.191 0.574", "H 3.544 0.967 -1.093", "H 3.815 1.701 0.257", "H 1.439 1.171 2.833"]}, "run_times": ["search by a learned potential (OrbMol-v2) plus a model of solvation (40 atoms): 1,232 s on 32 vCPUs (AMD EPYC).", "convergence of saddles, with the descents to their ends, by B3LYP-D4 in C-PCM water, in PySCF, 6 runs (40 atoms): 2,324 to 5,020 s each on 32 vCPUs (AMD EPYC, Intel Xeon).", "relaxation of the lowest candidates by B3LYP-D4 in C-PCM water, in PySCF, 4 runs (40 atoms): 1,558 to 1,686 s each on 32 vCPUs (AMD EPYC, Intel Xeon).", "vibrations by B3LYP-D4 in C-PCM water, in PySCF, 26 runs (27 to 40 atoms): 1,033 to 2,244 s each on 32 vCPUs (AMD EPYC, Intel Xeon).", "def2-TZVPD single points in PySCF, in four functionals in SMD water, and in ωB97M-V also in C-PCM and a vacuum, 9 runs (40 atoms): 996 to 1,502 s each on 16 vCPUs (AMD EPYC).", "search by a learned potential (OrbMol-v2) plus a model of solvation, 3 runs (13 to 28 atoms): 121 to 308 s each on 16 vCPUs (AMD EPYC, Intel Xeon).", "relaxation of the lowest candidates by B3LYP-D4 in C-PCM water, in PySCF, 2 runs (27 to 28 atoms): 99 to 503 s each on 16 vCPUs (AMD EPYC).", "relaxation of the lowest candidates by B3LYP-D4 in C-PCM water, in PySCF, 3 runs (3 to 13 atoms): 17 to 130 s each on 4 vCPUs (AMD EPYC).", "vibrations by B3LYP-D4 in C-PCM water, in PySCF, 3 runs (3 to 13 atoms): 7 to 184 s each on 4 vCPUs (AMD EPYC, Intel Xeon).", "search by a learned potential (OrbMol-v2) plus a model of solvation, 2 runs (3 to 4 atoms): 10 to 60 s each on 4 vCPUs (AMD EPYC).", "def2-TZVPD single points in PySCF, in four functionals in SMD water, and in ωB97M-V also in C-PCM and a vacuum, 2 runs (27 to 28 atoms): 669 to 857 s each on 8 vCPUs (AMD EPYC, Intel Xeon).", "def2-TZVPD single points in PySCF, in four functionals in SMD water, and in ωB97M-V also in C-PCM and a vacuum, 3 runs (3 to 13 atoms): 18 to 108 s each on 4 vCPUs (AMD EPYC, Intel Xeon)."]}